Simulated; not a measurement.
{"material": "amorphous Al₀.₅Ta₀.₅O₁.₄₅N₀.₃₆ on InP", "family": "amorphous insulators on silicon, germanium and other cubic channels", "design": {"channel": "InP", "host": "Al", "guest": "Ta", "share": 0.5, "nitrogen": 0.2}, "what": "one cell of amorphous Al₀.₅Ta₀.₅O₁.₄₅N₀.₃₆", "formula": "Al19Ta19N14O55", "method": "Quenched from the melt with the learned potential PET-MAD, which also gave the vibrations, and relaxed with its cell in r²SCAN (our DFT code). The gap with vibrations is from one snapshot, so its difference from the gap at rest is noisy. A gap is at Γ. It passes over one filled level for every 20 anions, and up to as many empty ones that are spread over fewer than ten atoms. The optical permittivity is from r²SCAN in VASP.", "check_against_measurements": {"summary": "This method failed its check, against internal photoemission from one group on 12 channels and photoemission from seven groups on silicon. Between channels, a change in the insulator's conduction edge over the channel's valence edge was 0.68 eV off (root mean square), where 0.5 was allowed and predicting no change gives 0.70. A change of insulator was 0.69 eV off for electrons, against 0.64, and 0.87 for holes, against 0.92. Without silica, both were about twice as far off as predicting no change. Against internal photoemission, the conduction edges of insulators other than silica lay 0.5 eV too low on silicon, on average, and 0.5 eV too high on germanium. Barriers for holes were 0.7 eV too high on average, and Al₂O₃'s and HfO₂'s on silicon 0.9 to 2.3 eV too high. Nine of the alloy channels weren't compared, SiGe among them. The channel's gap, which the barrier for electrons subtracts, is unchecked, as are the density, the permittivity and the bonds.", "properties": {}}, "caveats": ["By our own rule, a cell is partly crystallised if its cations' strongest Bragg peak is over half a perfect crystal's. Glassy ones have 0.15 to 0.4 of it, and some lie between.", "The hybrid's gaps of these glasses can miss those of real films by about 2 eV either way. Silica's is 9.9 eV against a measured 8.9 (Afanas'ev and Stesmans, 2000)."], "quench_ps": 14.1, "partly_crystallised": false, "density_g_cm3": 6.003, "optical_permittivity_zz": 4.066, "gap_ev": {"r2scan": 3.373, "hse06": 4.01, "dielectric_dependent_pbe0": 4.734, "dielectric_dependent_pbe0_with_vibrations": 4.542}, "cations": {"Al": {"anions_around": 4.211, "median_bond_angstrom": 1.803}, "Ta": {"anions_around": 5.579, "median_bond_angstrom": 2.002}}, "largest_force_left_ev_angstrom": 0.053, "structure_from_learned_potential": {"lattice_angstrom": [[11.192, 0.0, 0.0], [0.0, 11.192, 0.0], [0.0, 0.0, 11.192]], "sites_fractional": [["O", 0.5578, 0.9045, 0.2038], ["O", 0.5504, 0.1751, 0.8204], ["O", 0.6847, 0.5185, 0.2555], ["O", 0.5815, 0.1629, 0.3126], ["N", 0.6171, 0.3544, 0.1246], ["O", 0.9175, 0.3868, 0.5932], ["Ta", 0.5657, 0.2565, 0.0021], ["Ta", 0.2824, 0.671, 0.4609], ["Ta", 0.2929, 0.8563, 0.9232], ["O", 0.4034, 0.2482, 0.0398], ["Al", 0.6798, 0.1076, 0.7397], ["O", 0.6561, 0.5985, 0.988], ["N", 0.8927, 0.8839, 0.5756], ["Ta", 0.0653, 0.4111, 0.2206], ["Ta", 0.5809, 0.589, 0.5606], ["O", 0.4085, 0.5322, 0.0137], ["Al", 0.3193, 0.985, 0.3119], ["O", 0.8922, 0.9238, 0.9098], ["O", 0.7529, 0.7394, 0.7731], ["O", 0.9832, 0.9415, 0.3614], ["Al", 0.706, 0.8616, 0.2392], ["Al", 0.0482, 0.9572, 0.2214], ["Al", 0.8776, 0.7713, 0.1089], ["O", 0.4193, 0.462, 0.2184], ["N", 0.0601, 0.3326, 0.3673], ["N", 0.3352, 0.2865, 0.3964], ["Al", 0.3023, 0.453, 0.1127], ["O", 0.3244, 0.7978, 0.0754], ["O", 0.1823, 0.5458, 0.177], ["N", 0.983, 0.3334, 0.0954], ["Al", 0.924, 0.3131, 0.4543], ["O", 0.3979, 0.069, 0.1936], ["O", 0.6255, 0.0976, 0.056], ["O", 0.145, 0.7232, 0.3645], ["Ta", 0.0103, 0.0294, 0.9342], ["N", 0.7392, 0.6373, 0.5116], ["Al", 0.4343, 0.8007, 0.1877], ["N", 0.5959, 0.4473, 0.6512], ["O", 0.9489, 0.685, 0.4682], ["Al", 0.3052, 0.5371, 0.8913], ["N", 0.0373, 0.3291, 0.8161], ["O", 0.3684, 0.4793, 0.7614], ["O", 0.8469, 0.1376, 0.9759], ["Ta", 0.6818, 0.3368, 0.2924], ["Ta", 0.3958, 0.0914, 0.7916], ["Al", 0.1595, 0.7157, 0.7339], ["Al", 0.7577, 0.0011, 0.9763], ["O", 0.8228, 0.4998, 0.8162], ["O", 0.7304, 0.9633, 0.3544], ["O", 0.223, 0.308, 0.1642], ["Ta", 0.5722, 0.8344, 0.7733], ["O", 0.1444, 0.1768, 0.9822], ["Al", 0.7827, 0.6299, 0.8959], ["Ta", 0.8209, 0.6007, 0.3577], ["O", 0.2572, 0.0776, 0.6829], ["O", 0.9856, 0.0584, 0.1206], ["O", 0.4673, 0.8027, 0.8954], ["O", 0.797, 0.2183, 0.2353], ["N", 0.7975, 0.7295, 0.2538], ["O", 0.5709, 0.3822, 0.89], ["O", 0.2121, 0.4343, 0.9724], ["O", 0.9764, 0.561, 0.2584], ["Ta", 0.3135, 0.937, 0.5809], ["Al", 0.4144, 0.4394, 0.3724], ["O", 0.2566, 0.4976, 0.4208], ["O", 0.0294, 0.8033, 0.1644], ["O", 0.4493, 0.5877, 0.4426], ["O", 0.0031, 0.6993, 0.7141], ["Ta", 0.8196, 0.014, 0.4842], ["O", 0.3081, 0.2541, 0.8059], ["Al", 0.09, 0.3348, 0.9698], ["Ta", 0.4874, 0.3644, 0.7395], ["O", 0.8221, 0.4078, 0.3781], ["O", 0.5266, 0.6788, 0.1897], ["Ta", 0.8625, 0.7292, 0.6282], ["O", 0.1328, 0.9177, 0.963], ["N", 0.5432, 0.7075, 0.6706], ["O", 0.1584, 0.2909, 0.5916], ["O", 0.6979, 0.0553, 0.5936], ["Ta", 0.466, 0.2057, 0.4504], ["O", 0.0445, 0.0901, 0.7797], ["N", 0.3417, 0.0302, 0.9422], ["Al", 0.0328, 0.8253, 0.456], ["O", 0.7766, 0.2301, 0.7553], ["Ta", 0.2714, 0.1506, 0.0972], ["O", 0.4628, 0.2312, 0.622], ["O", 0.6795, 0.9798, 0.8369], ["O", 0.8893, 0.6748, 0.9942], ["O", 0.8918, 0.1629, 0.4771], ["O", 0.2088, 0.6422, 0.603], ["Ta", 0.5635, 0.5395, 0.1109], ["Al", 0.1981, 0.3505, 0.4521], ["Ta", 0.8797, 0.3612, 0.7497], ["Al", 0.5565, 0.0613, 0.1975], ["O", 0.1611, 0.8873, 0.5268], ["Al", 0.0929, 0.6702, 0.2267], ["N", 0.3753, 0.0398, 0.4548], ["O", 0.3415, 0.8305, 0.3072], ["O", 0.2283, 0.6711, 0.8712], ["O", 0.3798, 0.7892, 0.5325], ["O", 0.243, 0.8512, 0.7492], ["O", 0.192, 0.032, 0.22], ["Al", 0.8942, 0.194, 0.1181], ["O", 0.7756, 0.9003, 0.0998], ["Ta", 0.1556, 0.2201, 0.7375], ["N", 0.4645, 0.9591, 0.7042], ["N", 0.5618, 0.3608, 0.4146]]}, "structure_after_r2scan": {"lattice_angstrom": [[11.173, -0.007, 0.157], [-0.007, 11.012, -0.026], [0.157, -0.026, 11.302]], "sites_fractional": [["O", 0.5561, 0.9067, 0.2102], ["O", 0.5497, 0.1768, 0.8148], ["O", 0.6861, 0.5185, 0.2529], ["O", 0.5756, 0.1667, 0.3111], ["N", 0.6161, 0.3548, 0.1234], ["O", 0.9179, 0.3918, 0.5948], ["Ta", 0.5701, 0.2575, 0.9995], ["Ta", 0.2797, 0.6823, 0.4608], ["Ta", 0.29, 0.8503, 0.9255], ["O", 0.4048, 0.251, 0.036], ["Al", 0.6827, 0.104, 0.7411], ["O", 0.6551, 0.6051, 0.9892], ["N", 0.9001, 0.88, 0.5759], ["Ta", 0.0685, 0.4075, 0.2208], ["Ta", 0.5771, 0.5876, 0.558], ["O", 0.4108, 0.5333, 0.0128], ["Al", 0.3144, 0.9893, 0.3106], ["O", 0.8915, 0.9224, 0.9088], ["O", 0.7517, 0.7382, 0.7716], ["O", 0.9876, 0.941, 0.3664], ["Al", 0.7039, 0.8626, 0.2424], ["Al", 0.0465, 0.9561, 0.2221], ["Al", 0.8772, 0.7704, 0.1091], ["O", 0.4169, 0.4624, 0.2161], ["N", 0.0567, 0.3328, 0.3685], ["N", 0.3305, 0.2916, 0.3997], ["Al", 0.3033, 0.4502, 0.1104], ["O", 0.3264, 0.7999, 0.0774], ["O", 0.1831, 0.5464, 0.1725], ["N", 0.9826, 0.3332, 0.0989], ["Al", 0.9198, 0.316, 0.4571], ["O", 0.3959, 0.0706, 0.1918], ["O", 0.6236, 0.096, 0.054], ["O", 0.1401, 0.7224, 0.3606], ["Ta", 0.0093, 0.0292, 0.9348], ["N", 0.7338, 0.6435, 0.5087], ["Al", 0.4327, 0.8016, 0.19], ["N", 0.6083, 0.4454, 0.6475], ["O", 0.9492, 0.6742, 0.4713], ["Al", 0.3101, 0.536, 0.8918], ["N", 0.0364, 0.3317, 0.8177], ["O", 0.3787, 0.4815, 0.762], ["O", 0.8478, 0.138, 0.9792], ["Ta", 0.6786, 0.3384, 0.2921], ["Ta", 0.3943, 0.0937, 0.7895], ["Al", 0.1624, 0.7145, 0.7338], ["Al", 0.7562, 0.9996, 0.9774], ["O", 0.8218, 0.5012, 0.818], ["O", 0.7329, 0.9629, 0.3581], ["O", 0.2229, 0.3073, 0.163], ["Ta", 0.572, 0.8326, 0.7711], ["O", 0.14, 0.1763, 0.9847], ["Al", 0.7827, 0.6345, 0.8956], ["Ta", 0.8193, 0.6008, 0.3567], ["O", 0.2597, 0.0787, 0.6803], ["O", 0.981, 0.0544, 0.1231], ["O", 0.4653, 0.8028, 0.8932], ["O", 0.7923, 0.2147, 0.2369], ["N", 0.7995, 0.7316, 0.2556], ["O", 0.579, 0.3835, 0.8882], ["O", 0.2152, 0.4325, 0.9709], ["O", 0.9756, 0.56, 0.2579], ["Ta", 0.3205, 0.9351, 0.5809], ["Al", 0.4087, 0.4452, 0.3699], ["O", 0.2501, 0.5063, 0.413], ["O", 0.0281, 0.8022, 0.1636], ["O", 0.4444, 0.5893, 0.4439], ["O", 0.0062, 0.696, 0.7135], ["Ta", 0.8249, 0.0095, 0.4838], ["O", 0.3042, 0.2557, 0.8065], ["Al", 0.0891, 0.3359, 0.9698], ["Ta", 0.4979, 0.365, 0.7388], ["O", 0.8156, 0.4067, 0.3822], ["O", 0.5263, 0.6795, 0.1952], ["Ta", 0.8665, 0.7236, 0.6281], ["O", 0.1316, 0.9145, 0.965], ["N", 0.5388, 0.7016, 0.675], ["O", 0.156, 0.2976, 0.5924], ["O", 0.703, 0.045, 0.5984], ["Ta", 0.4605, 0.21, 0.4506], ["O", 0.0476, 0.0877, 0.7811], ["N", 0.3401, 0.0319, 0.9412], ["Al", 0.0347, 0.8187, 0.4562], ["O", 0.7801, 0.2267, 0.7587], ["Ta", 0.2735, 0.1457, 0.0885], ["O", 0.4616, 0.2338, 0.6213], ["O", 0.6783, 0.9789, 0.8406], ["O", 0.8893, 0.6749, 0.9929], ["O", 0.8913, 0.1631, 0.4808], ["O", 0.218, 0.6391, 0.6059], ["Ta", 0.5623, 0.5404, 0.1107], ["Al", 0.1916, 0.3587, 0.4525], ["Ta", 0.8807, 0.3621, 0.7504], ["Al", 0.5538, 0.0647, 0.1965], ["O", 0.1729, 0.8636, 0.5245], ["Al", 0.0927, 0.6691, 0.225], ["N", 0.3703, 0.0421, 0.4527], ["O", 0.3364, 0.8315, 0.309], ["O", 0.2293, 0.6709, 0.8722], ["O", 0.3941, 0.7913, 0.5285], ["O", 0.2456, 0.8518, 0.7498], ["O", 0.1899, 0.0317, 0.2174], ["Al", 0.8931, 0.1922, 0.1211], ["O", 0.772, 0.8985, 0.1004], ["Ta", 0.1556, 0.2228, 0.7355], ["N", 0.4664, 0.96, 0.6998], ["N", 0.5568, 0.3673, 0.4145]]}, "run_times": ["r²SCAN and HSE06 on the channel's crystal in our DFT code (8 atoms): 28 s on 16 vCPUs (AMD EPYC).", "melt, quench and vibrations of the glass with PET-MAD, 6 runs (107 atoms): 2,196 to 2,547 s each on 4 vCPUs (AMD EPYC).", "r²SCAN relaxation of the glass in our DFT code, 6 runs (107 atoms): 166 to 390 s each on 16 vCPUs (AMD EPYC, Intel Xeon).", "levels of the glass in our DFT code, once with HSE06 and twice with dielectric-dependent PBE0, 6 runs (107 atoms): 155 to 775 s each on 16 vCPUs (AMD EPYC, Intel Xeon).", "melt and quench of the insulator on the channel with PET-MAD, 10 runs (251 atoms): 882 to 6,106 s each on 16 vCPUs (AMD EPYC, Intel Xeon).", "r²SCAN relaxation of the stack in our DFT code, 10 runs (251 atoms): 221 to 434 s each on 16 vCPUs (AMD EPYC)."]}